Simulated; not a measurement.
{"series": "Pt in the voids of amorphous W–N", "what_changes": "the share of N", "about": "These values are gathered from the members' own records, and the series may have further members that aren't given here. A pair of members is compared in the methods that have both. The methods disagree on it if two put it in opposite orders, each by more than any stated margin, and it's otherwise too close to tell if one is within that margin. Signs are counted likewise. A percentage is null where the mean size is within the margin. Agreement between methods doesn't show that they're right.", "quantities": [{"quantity": "the mean solution energy of an extra atom that was put into a void, against its element, in eV", "methods_and_checks": ["Plane-wave PAW DFT, on paths that a learned potential proposed, in cells of 100 to 120 atoms that learned potentials quenched. The other methods are single points on them, and PBEsol's and RPBE's are scaled to their own volumes. This missed its check. It rests on three loose measurements of Cu's activation energy, with a mark of 25% on average. The last probably includes the energy of solution, and our mean top over the element is 58% under it. We found no value that we could use for amorphous Ta–N, Ta–Si–N, Ti–Si–N, W–N or a carbide. In 32 scored cases in metallic glasses the same barrier was on average 53% off, and too low in all. So these single hops' barriers and rates shouldn't be taken for those of long-range diffusion. No solution energy was checked. Sites differ, so in nitrides and carbides a case's mean solution energy has a standard error of about 0.24 eV (34% of its typical size), and its mean barrier one of 0.23 eV (18%). In other hosts those are 0.16 eV (26%) and 0.18 eV (16%)."], "members": [{"member": "amorphous W₄N", "note": "In 1 of 6 places it took a host atom's site. Its record has doubts on 4 of 6 places.", "r²SCAN": -0.68, "PBEsol": -0.75, "RPBE": -0.6}, {"member": "amorphous W₂N", "note": "In 1 of 6 places it took a host atom's site. Its record has doubts on 2 of 6 places.", "PBEsol": -0.63, "RPBE": -0.28}, {"member": "amorphous WN", "note": "Its record has doubts on 3 of 6 places.", "r²SCAN": 0.84, "PBEsol": 0.61, "RPBE": 0.91}]}, {"quantity": "the mean barrier of the lowest single hop that was found from where it came to rest, in eV", "methods_and_checks": ["Plane-wave PAW DFT, on paths that a learned potential proposed, in cells of 100 to 120 atoms that learned potentials quenched. The other methods are single points on them, and PBEsol's and RPBE's are scaled to their own volumes. This missed its check. It rests on three loose measurements of Cu's activation energy, with a mark of 25% on average. The last probably includes the energy of solution, and our mean top over the element is 58% under it. We found no value that we could use for amorphous Ta–N, Ta–Si–N, Ti–Si–N, W–N or a carbide. In 32 scored cases in metallic glasses the same barrier was on average 53% off, and too low in all. So these single hops' barriers and rates shouldn't be taken for those of long-range diffusion. No solution energy was checked. Sites differ, so in nitrides and carbides a case's mean solution energy has a standard error of about 0.24 eV (34% of its typical size), and its mean barrier one of 0.23 eV (18%). In other hosts those are 0.16 eV (26%) and 0.18 eV (16%)."], "members": [{"member": "amorphous W₄N", "note": "In 1 of 6 places it took a host atom's site. Its record has doubts on 4 of 6 places.", "r²SCAN": 2.21, "PBEsol": 2.21, "RPBE": 2.05}, {"member": "amorphous W₂N", "note": "In 1 of 6 places it took a host atom's site. Its record has doubts on 2 of 6 places.", "PBEsol": 2.08, "RPBE": 1.96}, {"member": "amorphous WN", "note": "Its record has doubts on 3 of 6 places.", "r²SCAN": 1.63, "PBEsol": 1.75, "RPBE": 1.56}]}, {"quantity": "the mean energy at that hop's top, against the guest's element, in eV", "methods_and_checks": ["Plane-wave PAW DFT, on paths that a learned potential proposed, in cells of 100 to 120 atoms that learned potentials quenched. The other methods are single points on them, and PBEsol's and RPBE's are scaled to their own volumes. This missed its check. It rests on three loose measurements of Cu's activation energy, with a mark of 25% on average. The last probably includes the energy of solution, and our mean top over the element is 58% under it. We found no value that we could use for amorphous Ta–N, Ta–Si–N, Ti–Si–N, W–N or a carbide. In 32 scored cases in metallic glasses the same barrier was on average 53% off, and too low in all. So these single hops' barriers and rates shouldn't be taken for those of long-range diffusion. No solution energy was checked. Sites differ, so in nitrides and carbides a case's mean solution energy has a standard error of about 0.24 eV (34% of its typical size), and its mean barrier one of 0.23 eV (18%). In other hosts those are 0.16 eV (26%) and 0.18 eV (16%)."], "members": [{"member": "amorphous W₄N", "note": "In 1 of 6 places it took a host atom's site. Its record has doubts on 4 of 6 places.", "r²SCAN": 1.54, "PBEsol": 1.47, "RPBE": 1.46}, {"member": "amorphous W₂N", "note": "In 1 of 6 places it took a host atom's site. Its record has doubts on 2 of 6 places.", "r²SCAN": 1.61, "PBEsol": 1.46, "RPBE": 1.68}, {"member": "amorphous WN", "note": "Its record has doubts on 3 of 6 places.", "r²SCAN": 2.47, "PBEsol": 2.36, "RPBE": 2.48}], "agreement": {"margin": 0.05, "all methods": {"on_each_member's_sign": {"agree": 3, "disagree": 0}, "on_each_pair's_order": {"agree": 2, "disagree": 0, "too_close_to_tell": 1}}, "PBEsol against r²SCAN": {"on_each_member's_sign": {"agree": 3, "disagree": 0}, "on_each_pair's_order": {"agree": 2, "disagree": 0, "too_close_to_tell": 1}, "mean_difference": -0.11, "mean_absolute_difference_as_percent_of_the_mean_size": 5.9, "mean_absolute_difference_in_changes_between_members_as_percent_of_their_mean_size": 8.6}, "RPBE against r²SCAN": {"on_each_member's_sign": {"agree": 3, "disagree": 0}, "on_each_pair's_order": {"agree": 3, "disagree": 0}, "mean_difference": 0.0, "mean_absolute_difference_as_percent_of_the_mean_size": 2.8, "mean_absolute_difference_in_changes_between_members_as_percent_of_their_mean_size": 16.1}}}]}